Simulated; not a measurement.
{"formula": "CaMnOSe", "space_group": "Pca2_1", "property": "band gap", "method": {"name": "HSE06, without phonons or spin–orbit coupling", "program": "dft", "known_error": "In our tests on 44 magnetic insulators of 3d metals, HSE06 missed the measured gap, mostly an edge of absorption, by 0.7 eV on average, and was usually too wide."}, "notes": ["Excitations within a partly filled d shell can absorb light far below this gap.", "Coordinates of k are in the reciprocal axes of the conventional cell.", "The remaining notes are on the crystal's structure and ground state.", "r²SCAN can choose the wrong magnetic order, or give one to a crystal that really has none."], "caution": "The crystal's structure or ground state is in some doubt; see the notes after the results.", "values": {"band_gap_eV": 3.22, "gap_type": "direct", "valence_top_at": "Γ", "conduction_bottom_at": "Γ", "least_direct_gap_eV": 3.22}, "structure": {"cell": {"a": 5.963, "b": 9.027, "c": 5.845}, "sites": [["Ca", "4a", 0.0055, 0.1722, 0], ["Mn", "4a", 0.1028, 0.435, 0.3944], ["O", "4a", 0.0907, 0.4179, 0.0462], ["Se", "4a", 0.0107, 0.8368, 0.0006]], "relaxed_in": "r²SCAN", "starting_structure": "a calculated one from the Open Quantum Materials Database"}, "ground_state": {"method": "r²SCAN", "program": "dft", "energy_above_hull_meV_per_atom": 7, "band_gap_eV": 2.17, "magnetic_order": "antiferromagnetic"}, "notes_on_the_results": {"notes": ["The valence bands are as high at the zone-boundary point k = (0, 0.5, 0), to within 0.01 eV.", "The remaining notes are on the crystal's structure and ground state.", "A non-collinear magnetic order, of which none was calculated, is likely to be lower."]}, "run_times": {"this_property": ["HSE06 single point with band energies (16 atoms, 24 k-points, bands at 4 k-points, spin-polarised): 37 s on 16 vCPUs (AMD EPYC)."]}}